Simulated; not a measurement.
{"step": "the O vacancy + H₂ → 2 H on its cations", "site": "a vacancy of O", "place": "6.3 Å into the amorphous InGa₃Zn₂O₈ from interface 2, amorphous InGa₃Zn₂O₈ over amorphous HfO₂", "stack": "amorphous HfO₂ on amorphous InGa₃Zn₂O₈", "series": ["the reactions of one O vacancy (at O122, a vacancy of O) in a stack of amorphous HfO₂ on amorphous InGa₃Zn₂O₈, by the reagent", "the step the O vacancy + H₂ → 2 H on its cations, at the O vacancy of amorphous InGa₃Zn₂O₈ in a stack of amorphous HfO₂ on amorphous InGa₃Zn₂O₈, by its depth at interface 2, amorphous InGa₃Zn₂O₈ over amorphous HfO₂", "the O vacancy + H₂ → 2 H on its cations, at the vacancy that O122 leaves in a stack of amorphous HfO₂ on amorphous InGa₃Zn₂O₈, and in stacks made from the same glass, by the channel's share of In among In and Ga"], "model": "The clean cell has 260 atoms and is 11.0 × 11.0 Å in the plane. It repeats 14 Å of amorphous InGa₃Zn₂O₈ and 12 Å of amorphous HfO₂, with no vacuum. The periodic stack has 14 Å of amorphous InGa₃Zn₂O₈ and 12 Å of amorphous HfO₂, with two abrupt interfaces and no hydrogen. Both glasses were melted and quenched together, with walls to keep their cations from mixing, on the learned potential NEP89, and then annealed on the learned potential PET-MAD, while a restraint kept the layers from polarising along the normal. This one was chosen from 8 that r²SCAN relaxed, by their energies, gaps, built-in fields and odd coordinations. It was quenched as InGaZnO₄, and Ga then replaced half of the In, evenly in depth and on the sites with fewer neighbours. r²SCAN aged it by keeping whichever of 601 local disturbances lowered it, and relaxed its atoms and its period at a fixed area. The glass rearranged on that replacement, with atoms moving by up to 2.3 Å, so a site may have other neighbours than in the InGaZnO₄ stack. It is one model of many possible local structures.", "method": "Plane-wave PAW DFT in our DFT code, with waves that fade out about a cutoff of 510 eV and end at 561, the one k-point (¼, ¼, ¼) and 0.01 eV of Gaussian smearing. A model of springs sketched routes for this step, with its possible partners and the sides from which they meet. A learned potential followed those, and proposed 2 routes. The meta-GGA r²SCAN took a single point at each one's top, and relaxed the ends of the lowest 1, with all atoms free in a fixed lattice. It ran a climbing-image nudged elastic band of five inner images on 1 of them. The screened hybrid HSE06 then relaxed that route's ends and band again. The values in the double range-separated hybrid HISS are single points on HSE06's structures. The values in r²SCAN+rVV10 and the GGA RPBE are single points on r²SCAN's structures. The periodic images of each stage's fitted dipole are removed by this study's own model of layered dielectrics. Every functional's start, top and end were solved with a search for lower electronic states. This is one step at one site of one model, and another mechanism can be lower. The energies have no vibrations, tunnelling or temperature.", "known_errors": "Against 10 measured activation energies of H₂'s reaction with dangling bonds and of the H's loss, with zero-point terms, HSE06 was 0.35 eV off on average (16% of their size). That missed our marks, but beat predicting no change between like cases. The others' mean misses were: HISS 0.36 eV (17%), r²SCAN 0.39 eV (18%). At the Si and Ge of a channel, its barriers counted from H₂ in the gas were on average 0.33 eV too low (21%), and its energies to free an H atom 0.48 eV too high (18%). Some of the measured barriers count from H₂ dissolved in the oxide, which could move that first error by 0.1 eV (6%) either way. Those are all in Si, SiGe, SiC or SiO₂, and no other material's, passivant's or step's energy was checked. In 162 cases drawn at random, a wider search from another seed found a top over 0.1 eV lower in r²SCAN for 11, by up to 1.05 eV (65% of its barrier). In 124 cases, VASP's r²SCAN barrier on the same structures differed by 0.01 eV on average (0.9%). A site alone was relaxed once from the clean stack's structure, with no search for lower forms. ", "notes": ["The two paths differ in whether O67–Hf145 and Ga14–O115 change, so some of the functionals' spread may come from that."], "conventions": "The reaction energy is the end's less the start's. Each is this route's own local minimum, with the reactants or the products side by side, and their lowest form can lie well under it. Atoms keep their numbers in the clean stack, but for added ones and the site's own H, which follow those, and z runs across the layers. Each near atom is given in one periodic image, so a bond may cross the cell's edge. An IAO charge is an atom's charge in our DFT code's intrinsic atomic orbitals.", "bonds_in_HSE06": {"broken": ["Ga14–O121", "Ga16–Ga17", "Ga16–Zn47", "Ga17–Zn47", "Ga40–O206", "H261–H262"], "formed": ["Ga17–H262", "Ga19–O121", "Ga40–H261", "Zn47–H262", "O67–Hf145"]}, "barrier_eV": {"HSE06": 1.06, "HISS": 1.05}, "reverse_barrier_eV": {"HSE06": 1.18, "HISS": 1.39}, "reaction_energy_eV": {"HSE06": -0.12, "HISS": -0.34}, "agreement_of_the_functionals": {"spread_of_the_barrier": "0.17 eV, or 16% of HSE06's barrier", "all_give_the_reaction_energy_one_sign": false}, "paths": {"HSE06": {"distance_along_it_angstrom": [0.0, 0.64, 1.33, 2.02, 2.63, 3.07, 3.64], "uncorrected_energy_eV": [0.0, 0.05, 0.48, 1.06, 0.39, 0.0, -0.13], "lengths_angstrom": {"Ga14–O121": [2.18, 2.56, 2.63, 2.7, 2.76, 2.81, 2.93], "Ga16–Ga17": [2.71, 2.76, 2.96, 3.13, 3.27, 3.34, 3.36], "Ga16–Zn47": [2.84, 2.85, 3.01, 3.19, 3.31, 3.38, 3.41], "Ga16–H261": [2.61, 2.68, 2.73, 2.74, 2.87, 2.88, 2.78], "Ga17–Zn47": [2.55, 2.56, 2.57, 2.76, 2.96, 3.06, 3.13], "Ga17–H261": [2.81, 2.87, 2.71, 2.57, 2.63, 2.56, 2.41], "Ga17–H262": [2.45, 2.38, 2.16, 1.82, 1.64, 1.64, 1.65], "Ga19–O121": [2.75, 2.47, 2.4, 2.38, 2.37, 2.34, 2.27], "Ga40–O206": [1.97, 1.98, 2.3, 2.77, 2.93, 3.06, 3.25], "Ga40–H261": [2.73, 2.44, 2.02, 1.65, 1.54, 1.54, 1.55], "Zn47–H262": [2.82, 2.66, 2.4, 2.18, 1.96, 1.88, 1.88], "O67–Hf145": [2.93, 2.78, 2.74, 2.76, 2.72, 2.71, 2.63], "H261–H262": [0.76, 0.75, 0.77, 1.03, 1.67, 2.02, 2.19]}}}, "rates": {"about": "Estimates as (kT/h) exp(−barrier/kT), with any zero-point term above, and with no entropy or tunnelling. They are for atoms that already lie as at that end, so the supply of a reactant isn't in them. A barrier under 0.15 eV has none, nor has a path with no top between its ends, or an end that is held or that lies over a dip. The isotope ratio is from the harmonic partition functions of the modes above. An error of 0.1 eV is a factor of 18 at 125 °C, and of 6 at 400 °C.", "forward at 125 °C": {"log10_per_second": {"HSE06": 0.7, "HISS": 0.8}, "spread_in_decades": 2.1, "rate_over_that_with_D_for_every_moving_H": 3.1}, "forward at 400 °C": {"log10_per_second": {"HSE06": 5.9, "HISS": 6.0}, "spread_in_decades": 1.3, "rate_over_that_with_D_for_every_moving_H": 2.3}, "reverse at 125 °C": {"log10_per_second": {"HSE06": -1.3, "HISS": -3.9}, "spread_in_decades": 6.6, "rate_over_that_with_D_for_every_moving_H": 1.9}, "reverse at 400 °C": {"log10_per_second": {"HSE06": 4.8, "HISS": 3.2}, "spread_in_decades": 3.9, "rate_over_that_with_D_for_every_moving_H": 1.6}}, "electrons_in_HSE06": {"gap of amorphous InGa₃Zn₂O₈, eV": 2.86, "start": {"iao_charges": {"H261": 0.1, "H262": -0.06, "Ga17": 0.52, "Ga16": 0.81, "Ga40": 1.04, "Zn47": 1.47}, "localised orbitals over the valence edge of amorphous InGa₃Zn₂O₈": [{"eV": 0.76, "spin": "both", "filling": 1.0, "largest_shares": {"Ga17": 0.19, "Zn47": 0.13, "Ga16": 0.09, "O121": 0.06}}]}, "top": {"iao_charges": {"H261": -0.12, "H262": 0.0, "Ga17": 0.64, "Ga16": 0.98, "Ga40": 0.95, "Zn47": 1.48}, "localised orbitals over the valence edge of amorphous InGa₃Zn₂O₈": [{"eV": 0.94, "spin": "both", "filling": 1.0, "largest_shares": {"H261": 0.18, "H262": 0.14, "Ga17": 0.12, "Zn47": 0.07}}, {"eV": 5.3, "spin": "both", "filling": 0.0, "largest_shares": {"Ga16": 0.06, "Zn47": 0.05, "H262": 0.05, "Ga17": 0.04}}]}, "end": {"iao_charges": {"H261": -0.17, "H262": -0.27, "Ga17": 0.92, "Ga16": 1.07, "Ga40": 0.86, "Zn47": 1.53}}}, "ends_in_HSE06": {"start": [{"atom": "H261", "bonds_angstrom": {"H262": 0.756}}, {"atom": "H262", "bonds_angstrom": {"H261": 0.756}}, {"atom": "Ga17", "bonds_angstrom": {"O121": 1.889, "O236": 1.895, "O65": 1.897, "Zn47": 2.554, "Ga16": 2.714}}, {"atom": "Ga16", "bonds_angstrom": {"O123": 1.791, "O118": 1.847, "O260": 1.849, "Ga17": 2.714, "Zn47": 2.845}}, {"atom": "Ga40", "bonds_angstrom": {"O68": 1.814, "O77": 1.833, "O134": 1.851, "O206": 1.97}, "bond_angles_degrees": [85.1, 90.5, 102.5, 116.0, 125.6, 130.7]}, {"atom": "Zn47", "bonds_angstrom": {"O68": 1.906, "O105": 1.98, "O211": 2.079, "Ga17": 2.554, "Ga16": 2.845}}], "end": [{"atom": "H261", "bonds_angstrom": {"Ga40": 1.551}}, {"atom": "H262", "bonds_angstrom": {"Ga17": 1.65, "Zn47": 1.881}, "bond_angles_degrees": [124.5]}, {"atom": "Ga17", "bonds_angstrom": {"H262": 1.65, "O236": 1.83, "O121": 1.837, "O65": 1.855}, "bond_angles_degrees": [93.7, 102.8, 107.0, 113.0, 118.8, 121.1]}, {"atom": "Ga16", "bonds_angstrom": {"O123": 1.746, "O118": 1.778, "O260": 1.803}, "bond_angles_degrees": [109.2, 122.5, 125.1]}, {"atom": "Ga40", "bonds_angstrom": {"H261": 1.551, "O68": 1.818, "O134": 1.874, "O77": 1.915}, "bond_angles_degrees": [96.3, 101.7, 102.5, 103.4, 117.6, 130.1]}, {"atom": "Zn47", "bonds_angstrom": {"O68": 1.865, "H262": 1.881, "O105": 1.931, "O211": 1.987}, "bond_angles_degrees": [88.5, 100.2, 104.6, 107.0, 119.3, 137.3]}]}, "near_atoms_in_HSE06_angstrom": {"start": {"H262": [0.06, 0.07, -0.96], "H261": [-0.34, 0.46, -1.47], "Ga17": [0.0, 1.14, 1.24], "Zn47": [0.81, -1.28, 1.4], "Ga40": [1.71, -1.32, -1.72], "Ga16": [-1.78, -0.71, 0.37], "O236": [1.06, 2.04, -0.05], "O123": [-1.43, -1.94, -0.88], "O68": [1.2, -2.2, -0.22], "O118": [-2.91, 0.6, -0.3], "O65": [-1.53, 2.21, 1.56], "O77": [2.83, 0.11, -1.47], "Ga1": [2.12, 1.77, -1.52], "O234": [-1.35, 1.41, -2.63], "O121": [1.32, 1.72, 2.46], "O134": [0.74, -0.81, -3.21], "O260": [-2.65, -1.28, 1.9], "O105": [-0.11, -2.16, 2.92], "O211": [2.7, -1.16, 2.25], "O250": [-1.13, 0.38, 3.74], "O103": [1.16, 2.22, -3.01], "Ga6": [-3.17, 0.89, -2.17], "Zn54": [-0.58, 3.21, -2.27], "Ga35": [-0.08, 0.98, -3.92], "Ga14": [2.45, 2.83, 0.96], "O203": [-2.99, -0.92, -2.77], "Ga9": [-2.4, 1.54, 3.03], "Ga5": [-1.77, -1.42, 3.58], "Ga18": [2.48, -3.55, -0.27], "O101": [-0.53, -4.31, 0.9], "O206": [3.25, -2.55, -1.72], "Zn56": [-4.53, 0.54, 0.83], "Ga19": [0.22, 1.06, 4.89], "In26": [1.7, -2.16, 4.14], "Zn44": [2.57, -0.78, -4.37], "O119": [3.37, -3.62, 1.31], "O67": [3.77, -2.01, -7.11], "Hf145": [5.07, -4.46, -8.07]}, "top, those over 0.1 Å from the start": {"H262": [0.0, 0.0, 0.0], "H261": [0.16, 0.16, -1.0], "Ga17": [0.04, 1.26, 1.32], "Zn47": [0.88, -1.37, 1.45], "Ga40": [1.26, -0.94, -1.54], "Ga16": [-2.04, -0.84, 0.29], "O236": [1.2, 2.11, 0.08], "O123": [-1.32, -1.95, -0.86], "O118": [-3.01, 0.55, -0.31], "O121": [1.19, 1.67, 2.7], "Ga14": [2.62, 3.05, 0.88], "Ga18": [2.56, -3.5, -0.37], "O206": [3.44, -2.63, -1.71], "Zn56": [-4.65, 0.58, 0.81], "O67": [3.82, -2.12, -7.15]}, "end, those over 0.1 Å from the start": {"H262": [-0.26, -0.2, 1.18], "H261": [0.06, 0.4, -0.9], "Ga17": [0.09, 1.41, 1.28], "Zn47": [0.98, -1.58, 1.49], "Ga40": [0.99, -0.73, -1.4], "Ga16": [-2.12, -0.89, 0.24], "O236": [1.29, 2.19, 0.15], "O123": [-1.25, -1.94, -0.86], "O68": [1.32, -2.12, -0.26], "O118": [-3.02, 0.54, -0.32], "O77": [2.69, 0.14, -1.52], "Ga1": [2.12, 1.86, -1.47], "O121": [1.16, 1.64, 2.76], "O134": [0.63, -0.74, -3.24], "Ga14": [2.77, 3.2, 0.88], "Ga18": [2.54, -3.49, -0.41], "O206": [3.56, -2.71, -1.68], "Zn56": [-4.67, 0.57, 0.77], "Ga19": [0.24, 1.11, 4.77], "In26": [1.68, -2.16, 4.28], "Zn44": [2.51, -0.81, -4.19], "O119": [3.27, -3.57, 1.31], "O67": [3.86, -2.21, -7.17]}}, "run_times": ["r²SCAN relaxation in our DFT code (260 atoms): 227 s on 16 vCPUs (AMD EPYC).", "r²SCAN single point with a search for lower states in our DFT code, 5 runs (259 to 261 atoms): 201 to 688 s each on 32 vCPUs (AMD EPYC, Intel Xeon).", "sketches of the reaction's routes from a model of springs: 4 s on 2 vCPUs (AMD EPYC).", "searches for saddles and their ends with a learned potential, and not DFT (261 atoms): 58 s on one shared H100.", "r²SCAN single point in our DFT code, 2 runs (261 atoms): 83 to 111 s each on 16 vCPUs (AMD EPYC, Intel Xeon).", "r²SCAN relaxation of a reaction's end in our DFT code, 3 runs (259 to 261 atoms): 152 to 239 s each on 16 vCPUs (AMD EPYC).", "r²SCAN elastic band in our DFT code (261 atoms): 918 s on 32 vCPUs (Intel Xeon).", "HSE06 relaxation in our DFT code (260 atoms): 405 s on 32 vCPUs (AMD EPYC).", "HSE06 single point with a search for lower states in our DFT code (260 atoms): 1,134 s on 32 vCPUs (AMD EPYC).", "HSE06 relaxation of a reaction's end in our DFT code, 2 runs (259 to 261 atoms): 24 to 26 s each on one H200.", "HSE06 relaxation of a reaction's end in our DFT code (261 atoms): 783 s on 32 vCPUs (Intel Xeon).", "HSE06 elastic band in our DFT code (261 atoms): 157 s on one H200.", "HSE06 single point with a search for lower states in our DFT code, 4 runs (259 to 261 atoms): 59 to 65 s each on one H200.", "HISS single point with a search for lower states in our DFT code, 4 runs (259 to 261 atoms): 77 to 92 s each on one H200.", "HISS single point with a search for lower states in our DFT code (260 atoms): 1,857 s on 32 vCPUs (Intel Xeon).", "RPBE single point with a search for lower states in our DFT code, 5 runs (259 to 261 atoms): 109 to 232 s each on 32 vCPUs (AMD EPYC, Intel Xeon).", "r²SCAN+rVV10 single point with a search for lower states in our DFT code, 5 runs (259 to 261 atoms): 117 to 221 s each on 32 vCPUs (AMD EPYC, Intel Xeon).", "r²SCAN displacements of hydrogen in our DFT code, 3 runs (261 atoms): 611 to 887 s each on 16 vCPUs (Intel Xeon)."]}